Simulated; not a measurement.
{"formula": "PtAu5Zn8", "space_group": "I-4", "property": "Bader charges", "method": {"name": "r²SCAN, with Bader's analysis of the density", "program": "our DFT code", "known_error": "In our tests on over 100 crystals, our DFT code's and VASP's mean charges of an element differed by 0.01 e in the median, and by about 0.3 e at most, in perchlorates, where our DFT code's match a calculation with all the electrons."}, "notes": ["Sites are numbered by element in the order of the structure's list, and are given only where an element's atoms differ by 0.05 e or more.", "A Bader charge is not an oxidation state: in a salt it's usually smaller, and in an alloy it also counts how the atoms share the space.", "Our own script averages the atoms' charges, and gives any maximum of the density on a bond between two like atoms of a non-metal or metalloid to those atoms.", "Electrons between the atoms, as in an electride, count as an atom's unless the density has a maximum there.", "The values leave out spin–orbit coupling."], "values": {"mean_charges_e": {"Pt": -1.05, "Au": -0.67, "Zn": 0.55}, "charges_of_unlike_sites_e": {"Au1": -0.62, "Au2": -0.68}, "mean_basin_volumes_Å3": {"Pt": 21.6, "Au": 21.6, "Zn": 12.2}}, "structure": {"cell": {"a": 7.446, "c": 8.198}, "sites": [["Pt", "2a", 0, 0, 0], ["Au", "2c", 0, 0.5, 0.25], ["Au", "8g", 0.1203, 0.2221, 0.5877], ["Zn", "8g", 0.0711, 0.3274, 0.9205], ["Zn", "8g", 0.0958, 0.1678, 0.2572]], "relaxed_in": "r²SCAN", "starting_structure": "a calculated one from the Alexandria database"}, "ground_state": {"method": "r²SCAN", "program": "our DFT code", "energy_above_hull_meV_per_atom": 82, "magnetic_order": "none"}, "run_times": {"this_property": ["Our DFT code, r²SCAN single point with Bader charges (14 atoms, 384 k-points): 29 s on 16 vCPUs (Intel Xeon)."]}}